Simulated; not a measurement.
{"material": "amorphous Mg₀.₈Nd₀.₂O₁.₁ on GaN", "family": "amorphous insulators on GaN and silicon carbide", "design": {"channel": "GaN", "host": "Mg", "guest": "Nd", "share": 0.2, "nitrogen": 0}, "what": "one periodic stack of amorphous Mg₀.₈Nd₀.₂O₁.₁ and GaN(0001), with two interfaces", "formula": "Ga120Mg48Nd12H18N120O75", "method": "Quenched from the melt with the learned potential PET-MAD, and partly relaxed in r²SCAN (our DFT code) with the channel's inner planes held. The barriers use this stack's line-up, HSE06 edges for the channel, and dielectric-dependent PBE0 edges for the vibrating glass. The channel is two mirrored halves, whose backs are capped with hydrogen and face each other across a gap.", "check_against_measurements": {"summary": "Barriers for holes were compared with 18 photoemission values from three groups, mostly of simple oxides on GaN. A change of insulator within one group's values was 0.63 eV off, against 1.03 eV for predicting no change, but among the metal oxides alone it was hardly better than predicting no change. Barriers for electrons failed the same check (1.6 eV off, no better than no change), and oxynitrides, the interface's own dipole and the other properties are unchecked.", "properties": {"barrier for holes": {"bar": "missed, with an error in a change of 0.63 eV, where 0.5 was allowed and predicting no change gives 1.03", "least_change_taken_as_resolved": "0.65 eV"}}, "failed": {"barrier for electrons": "an error in a change of 1.63 eV, against a bar of 0.50 and 1.60 for predicting no change"}}, "known_limit": "Against 12 measured cases on GaN and SiC, ten of this method's conduction edges were within about 0.8 eV, as often high as low. MgO's was about 3 eV too low, and that of an oxide of Al and Ti 1.5 eV too high. So a change in the barrier for electrons between insulators was no better than predicting none. Where our DFT code holds a lanthanide's 4f shell in the core, it uses pslibrary's PAW files with an added f projector. That projector was set by agreement with VASP, so a repeat in VASP isn't wholly independent.", "caveats": ["The learned potential treated Nd as La. DFT has Nd with its 4f shell in the core, so the edges leave out any 4f levels.", "By our own rule, a cell is partly crystallised if its cations' strongest Bragg peak is over half a perfect crystal's. Glassy ones have 0.15 to 0.4 of it, and some lie between.", "The hybrid's gaps of these glasses can miss those of real films by about 2 eV either way. Silica's is 9.9 eV against a measured 8.9 (Afanas'ev and Stesmans, 2000), and MgO's barriers on GaN are 2.3 eV for holes and 0.1 for electrons, against a measured 1.2 and 2.8 (Supardan and colleagues, 2019)."], "why_null": "On GaN, this method put the conduction edge about 3 eV too low for MgO, and 1.5 eV too high for an oxide of Al and Ti, so it gives no barrier for electrons for insulators like those.", "against_photoemission": "This very pair wasn't compared. In the check's MgO on GaN, the insulator's conduction edge over the channel's valence edge is 2.91 eV below one group's measured value, and the barrier for holes is 1.12 eV above one group's measured value. This design may miss by another amount.", "quench_ps": 13.8, "partly_crystallised": false, "strongest_bragg_peak_of_the_cations": 0.399, "barriers_ev": {"electrons": null, "holes": 1.364}, "r2scan_gap_at_one_k_point_ev": 2.176, "largest_force_left_ev_angstrom": 0.015, "structure_from_learned_potential": {"lattice_angstrom": [[9.567, 5.524, 0.0], [-9.567, 5.524, 0.0], [0.0, 0.0, 46.778]], "sites_fractional": [["Ga", 0.9987, 0.4947, 0.5995], ["Ga", 0.1673, 0.8309, 0.6002], ["Ga", 0.0025, 0.0009, 0.5922], ["Ga", 0.1696, 0.3331, 0.5964], ["Ga", 0.3325, 0.6616, 0.5987], ["Ga", 0.3355, 0.1678, 0.6003], ["Ga", 0.5055, 0.5023, 0.6007], ["Ga", 0.6655, 0.8339, 0.5993], ["Ga", 0.5012, 0.9965, 0.6003], ["Ga", 0.6647, 0.327, 0.6015], ["Ga", 0.8344, 0.6664, 0.6018], ["Ga", 0.8344, 0.1662, 0.6021], ["N", 0.1638, 0.6635, 0.5859], ["N", 0.3344, 0.9985, 0.5868], ["N", 0.1698, 0.1643, 0.5842], ["N", 0.3389, 0.4993, 0.585], ["N", 0.4993, 0.8316, 0.5855], ["N", 0.5027, 0.3336, 0.5867], ["N", 0.6715, 0.6695, 0.5865], ["N", 0.8348, 0.0012, 0.5864], ["N", 0.6679, 0.1627, 0.5867], ["N", 0.8319, 0.4986, 0.5875], ["N", 0.0002, 0.8314, 0.5866], ["N", 0.9977, 0.3293, 0.5856], ["Ga", 0.1663, 0.666, 0.5443], ["Ga", 0.3339, 1.0, 0.5448], ["Ga", 0.1689, 0.1677, 0.5427], ["Ga", 0.3353, 0.5008, 0.5438], ["Ga", 0.4996, 0.8334, 0.5441], ["Ga", 0.5009, 0.3338, 0.5448], ["Ga", 0.6672, 0.6666, 0.5447], ["Ga", 0.8316, 0.0006, 0.5437], ["Ga", 0.6668, 0.1663, 0.5448], ["Ga", 0.8326, 0.4994, 0.5451], ["Ga", 0.9998, 0.8308, 0.5437], ["Ga", 0.9988, 0.3326, 0.5441], ["N", 0.0, 0.5, 0.5306], ["N", 0.1667, 0.8333, 0.5306], ["N", 0.0, 0.0, 0.5306], ["N", 0.1667, 0.3333, 0.5306], ["N", 0.3333, 0.6667, 0.5306], ["N", 0.3333, 0.1667, 0.5306], ["N", 0.5, 0.5, 0.5306], ["N", 0.6667, 0.8333, 0.5306], ["N", 0.5, 0.0, 0.5306], ["N", 0.6667, 0.3333, 0.5306], ["N", 0.8333, 0.6667, 0.5306], ["N", 0.8333, 0.1667, 0.5306], ["Ga", 0.0, 0.5, 0.4888], ["Ga", 0.1667, 0.8333, 0.4888], ["Ga", 0.0, 0.0, 0.4888], ["Ga", 0.1667, 0.3333, 0.4888], ["Ga", 0.3333, 0.6667, 0.4888], ["Ga", 0.3333, 0.1667, 0.4888], ["Ga", 0.5, 0.5, 0.4888], ["Ga", 0.6667, 0.8333, 0.4888], ["Ga", 0.5, 0.0, 0.4888], ["Ga", 0.6667, 0.3333, 0.4888], ["Ga", 0.8333, 0.6667, 0.4888], ["Ga", 0.8333, 0.1667, 0.4888], ["N", 0.1667, 0.6667, 0.4751], ["N", 0.3333, 1.0, 0.4751], ["N", 0.1667, 0.1667, 0.4751], ["N", 0.3333, 0.5, 0.4751], ["N", 0.5, 0.8333, 0.4751], ["N", 0.5, 0.3333, 0.4751], ["N", 0.6667, 0.6667, 0.4751], ["N", 0.8333, 1.0, 0.4751], ["N", 0.6667, 0.1667, 0.4751], ["N", 0.8333, 0.5, 0.4751], ["N", 0.0, 0.8333, 0.4751], ["N", 1.0, 0.3333, 0.4751], ["Ga", 0.1667, 0.6667, 0.4332], ["Ga", 0.3333, 1.0, 0.4332], ["Ga", 0.1667, 0.1667, 0.4332], ["Ga", 0.3333, 0.5, 0.4332], ["Ga", 0.5, 0.8333, 0.4332], ["Ga", 0.5, 0.3333, 0.4332], ["Ga", 0.6667, 0.6667, 0.4332], ["Ga", 0.8333, 1.0, 0.4332], ["Ga", 0.6667, 0.1667, 0.4332], ["Ga", 0.8333, 0.5, 0.4332], ["Ga", 0.0, 0.8333, 0.4332], ["Ga", 1.0, 0.3333, 0.4332], ["N", 0.0, 0.5, 0.4196], ["N", 0.1667, 0.8333, 0.4196], ["N", 0.0, 0.0, 0.4196], ["N", 0.1667, 0.3333, 0.4196], ["N", 0.3333, 0.6667, 0.4196], ["N", 0.3333, 0.1667, 0.4196], ["N", 0.5, 0.5, 0.4196], ["N", 0.6667, 0.8333, 0.4196], ["N", 0.5, 0.0, 0.4196], ["N", 0.6667, 0.3333, 0.4196], ["N", 0.8333, 0.6667, 0.4196], ["N", 0.8333, 0.1667, 0.4196], ["Ga", 0.0, 0.5, 0.3777], ["Ga", 0.1667, 0.8333, 0.3777], ["Ga", 0.0, 0.0, 0.3777], ["Ga", 0.1667, 0.3333, 0.3777], ["Ga", 0.3333, 0.6667, 0.3777], ["Ga", 0.3333, 0.1667, 0.3777], ["Ga", 0.5, 0.5, 0.3777], ["Ga", 0.6667, 0.8333, 0.3777], ["Ga", 0.5, 0.0, 0.3777], ["Ga", 0.6667, 0.3333, 0.3777], ["Ga", 0.8333, 0.6667, 0.3777], ["Ga", 0.8333, 0.1667, 0.3777], ["N", 0.1667, 0.6667, 0.364], ["N", 0.3333, 1.0, 0.364], ["N", 0.1667, 0.1667, 0.364], ["N", 0.3333, 0.5, 0.364], ["N", 0.5, 0.8333, 0.364], ["N", 0.5, 0.3333, 0.364], ["N", 0.6667, 0.6667, 0.364], ["N", 0.8333, 1.0, 0.364], ["N", 0.6667, 0.1667, 0.364], ["N", 0.8333, 0.5, 0.364], ["N", 0.0, 0.8333, 0.364], ["N", 1.0, 0.3333, 0.364], ["H", 0.3333, 1.0, 0.3422], ["H", 0.1667, 0.1667, 0.3422], ["H", 0.3333, 0.5, 0.3422], ["H", 0.5, 0.8333, 0.3422], ["H", 0.6667, 0.6667, 0.3422], ["H", 0.6667, 0.1667, 0.3422], ["H", 0.8333, 0.5, 0.3422], ["H", 0.0, 0.8333, 0.3422], ["H", 1.0, 0.3333, 0.3422], ["Ga", 0.0027, 0.5011, 0.9984], ["Ga", 0.1645, 0.8338, 0.0006], ["Ga", 0.9984, 0.9985, 0.001], ["Ga", 0.168, 0.3342, 0.9985], ["Ga", 0.3318, 0.67, 0.0005], ["Ga", 0.3299, 0.165, 0.9999], ["Ga", 0.5, 0.5071, 0.0004], ["Ga", 0.6678, 0.8378, 0.0016], ["Ga", 0.5007, 0.0031, 0.9997], ["Ga", 0.6729, 0.3346, 0.0006], ["Ga", 0.8318, 0.6648, 0.9994], ["Ga", 0.8379, 0.1694, 0.0001], ["N", 0.165, 0.6676, 0.014], ["N", 0.3333, 0.0015, 0.0137], ["N", 0.1663, 0.1679, 0.0136], ["N", 0.3319, 0.5015, 0.0135], ["N", 0.499, 0.836, 0.0141], ["N", 0.501, 0.3356, 0.0118], ["N", 0.6675, 0.6688, 0.014], ["N", 0.8349, 0.0027, 0.0147], ["N", 0.6685, 0.167, 0.0139], ["N", 0.8367, 0.5013, 0.0136], ["N", 0.9971, 0.8315, 0.0141], ["N", 0.004, 0.3365, 0.0134], ["Ga", 0.166, 0.6664, 0.0554], ["Ga", 0.3335, 0.0, 0.0555], ["Ga", 0.1666, 0.1672, 0.0554], ["Ga", 0.3327, 0.4999, 0.0554], ["Ga", 0.4997, 0.8337, 0.0556], ["Ga", 0.5002, 0.3336, 0.0549], ["Ga", 0.6673, 0.667, 0.0556], ["Ga", 0.8338, 0.0007, 0.0559], ["Ga", 0.667, 0.1663, 0.0555], ["Ga", 0.8346, 0.5006, 0.0553], ["Ga", 0.9995, 0.8328, 0.0556], ["Ga", 0.0009, 0.3342, 0.0551], ["N", 0.0, 0.5, 0.0692], ["N", 0.1667, 0.8333, 0.0692], ["N", 0.0, 0.0, 0.0692], ["N", 0.1667, 0.3333, 0.0692], ["N", 0.3333, 0.6667, 0.0692], ["N", 0.3333, 0.1667, 0.0692], ["N", 0.5, 0.5, 0.0692], ["N", 0.6667, 0.8333, 0.0692], ["N", 0.5, 0.0, 0.0692], ["N", 0.6667, 0.3333, 0.0692], ["N", 0.8333, 0.6667, 0.0692], ["N", 0.8333, 0.1667, 0.0692], ["Ga", 0.0, 0.5, 0.111], ["Ga", 0.1667, 0.8333, 0.111], ["Ga", 0.0, 0.0, 0.111], ["Ga", 0.1667, 0.3333, 0.111], ["Ga", 0.3333, 0.6667, 0.111], ["Ga", 0.3333, 0.1667, 0.111], ["Ga", 0.5, 0.5, 0.111], ["Ga", 0.6667, 0.8333, 0.111], ["Ga", 0.5, 0.0, 0.111], ["Ga", 0.6667, 0.3333, 0.111], ["Ga", 0.8333, 0.6667, 0.111], ["Ga", 0.8333, 0.1667, 0.111], ["N", 0.1667, 0.6667, 0.1247], ["N", 0.3333, 1.0, 0.1247], ["N", 0.1667, 0.1667, 0.1247], ["N", 0.3333, 0.5, 0.1247], ["N", 0.5, 0.8333, 0.1247], ["N", 0.5, 0.3333, 0.1247], ["N", 0.6667, 0.6667, 0.1247], ["N", 0.8333, 1.0, 0.1247], ["N", 0.6667, 0.1667, 0.1247], ["N", 0.8333, 0.5, 0.1247], ["N", 0.0, 0.8333, 0.1247], ["N", 1.0, 0.3333, 0.1247], ["Ga", 0.1667, 0.6667, 0.1666], ["Ga", 0.3333, 1.0, 0.1666], ["Ga", 0.1667, 0.1667, 0.1666], ["Ga", 0.3333, 0.5, 0.1666], ["Ga", 0.5, 0.8333, 0.1666], ["Ga", 0.5, 0.3333, 0.1666], ["Ga", 0.6667, 0.6667, 0.1666], ["Ga", 0.8333, 1.0, 0.1666], ["Ga", 0.6667, 0.1667, 0.1666], ["Ga", 0.8333, 0.5, 0.1666], ["Ga", 0.0, 0.8333, 0.1666], ["Ga", 1.0, 0.3333, 0.1666], ["N", 0.0, 0.5, 0.1802], ["N", 0.1667, 0.8333, 0.1802], ["N", 0.0, 0.0, 0.1802], ["N", 0.1667, 0.3333, 0.1802], ["N", 0.3333, 0.6667, 0.1802], ["N", 0.3333, 0.1667, 0.1802], ["N", 0.5, 0.5, 0.1802], ["N", 0.6667, 0.8333, 0.1802], ["N", 0.5, 0.0, 0.1802], ["N", 0.6667, 0.3333, 0.1802], ["N", 0.8333, 0.6667, 0.1802], ["N", 0.8333, 0.1667, 0.1802], ["Ga", 0.0, 0.5, 0.2221], ["Ga", 0.1667, 0.8333, 0.2221], ["Ga", 0.0, 0.0, 0.2221], ["Ga", 0.1667, 0.3333, 0.2221], ["Ga", 0.3333, 0.6667, 0.2221], ["Ga", 0.3333, 0.1667, 0.2221], ["Ga", 0.5, 0.5, 0.2221], ["Ga", 0.6667, 0.8333, 0.2221], ["Ga", 0.5, 0.0, 0.2221], ["Ga", 0.6667, 0.3333, 0.2221], ["Ga", 0.8333, 0.6667, 0.2221], ["Ga", 0.8333, 0.1667, 0.2221], ["N", 0.1667, 0.6667, 0.2358], ["N", 0.3333, 1.0, 0.2358], ["N", 0.1667, 0.1667, 0.2358], ["N", 0.3333, 0.5, 0.2358], ["N", 0.5, 0.8333, 0.2358], ["N", 0.5, 0.3333, 0.2358], ["N", 0.6667, 0.6667, 0.2358], ["N", 0.8333, 1.0, 0.2358], ["N", 0.6667, 0.1667, 0.2358], ["N", 0.8333, 0.5, 0.2358], ["N", 0.0, 0.8333, 0.2358], ["N", 1.0, 0.3333, 0.2358], ["H", 0.3333, 1.0, 0.2576], ["H", 0.1667, 0.1667, 0.2576], ["H", 0.3333, 0.5, 0.2576], ["H", 0.5, 0.8333, 0.2576], ["H", 0.6667, 0.6667, 0.2576], ["H", 0.6667, 0.1667, 0.2576], ["H", 0.8333, 0.5, 0.2576], ["H", 0.0, 0.8333, 0.2576], ["H", 1.0, 0.3333, 0.2576], ["O", 0.001, 0.0457, 0.6757], ["O", 0.1597, 0.9459, 0.7951], ["O", 0.3425, 0.9579, 0.8608], ["O", 0.6469, 0.8079, 0.7493], ["Nd", 0.8245, 0.4861, 0.6681], ["O", 0.9523, 0.0257, 0.8044], ["Mg", 0.2168, 0.5512, 0.7081], ["O", 0.4206, 0.1998, 0.8192], ["O", 0.6761, 0.0166, 0.9132], ["O", 0.5139, 0.6989, 0.9134], ["O", 0.4353, 0.6201, 0.788], ["Mg", 0.6974, 0.3283, 0.8883], ["O", 0.3294, 0.1634, 0.6391], ["Nd", 0.3435, 0.1668, 0.8676], ["Nd", 0.0362, 0.8657, 0.6859], ["O", 0.6257, 0.2787, 0.7052], ["O", 0.8221, 0.736, 0.7735], ["Nd", 0.8315, 0.6801, 0.8775], ["Nd", 0.3342, 0.3489, 0.6655], ["Mg", 0.0468, 0.9584, 0.8291], ["O", 0.0024, 0.483, 0.6395], ["Mg", 0.6594, 0.1415, 0.6614], ["O", 0.0504, 0.8114, 0.8538], ["O", 0.8372, 0.1622, 0.6422], ["O", 0.5278, 0.5164, 0.6399], ["O", 0.6549, 0.9064, 0.8064], ["O", 0.4991, 0.5246, 0.9601], ["O", 0.5637, 0.5107, 0.7339], ["O", 0.0129, 0.5038, 0.9586], ["Mg", 0.4891, 0.9794, 0.8926], ["Mg", 0.5527, 0.4143, 0.8322], ["O", 0.1263, 0.1272, 0.8551], ["Mg", 0.025, 0.8514, 0.7631], ["O", 0.8292, 0.8374, 0.916], ["Mg", 0.2741, 0.1499, 0.7904], ["Mg", 0.8218, 0.3357, 0.826], ["O", 0.6876, 0.3344, 0.9607], ["Mg", 0.3311, 0.5225, 0.9416], ["Nd", 0.5166, 0.3467, 0.9382], ["O", 0.0771, 0.3841, 0.8049], ["Mg", 0.1644, 0.6803, 0.9406], ["Mg", 0.3331, 0.0014, 0.6523], ["O", 0.5421, 0.8722, 0.8644], ["O", 0.1657, 0.8284, 0.6398], ["Mg", 0.819, 0.0148, 0.8332], ["O", 0.9934, 0.9922, 0.9616], ["Mg", 0.8046, 0.9251, 0.7753], ["O", 0.8495, 0.1739, 0.961], ["Mg", 0.7716, 0.7471, 0.7265], ["O", 0.6948, 0.211, 0.7931], ["Mg", 0.1664, 0.6582, 0.6534], ["O", 0.1677, 0.3151, 0.6342], ["Mg", 0.0305, 0.2067, 0.7876], ["O", 0.8536, 0.4271, 0.7459], ["Nd", 0.7084, 0.1624, 0.7399], ["O", 0.1681, 0.0125, 0.9095], ["Mg", 0.8584, 0.5089, 0.9364], ["Nd", 0.1728, 0.732, 0.8254], ["O", 0.3766, 0.8626, 0.7992], ["O", 0.153, 0.7995, 0.7444], ["Nd", 0.5468, 0.0369, 0.828], ["O", 0.6925, 0.6203, 0.8363], ["Mg", 0.3184, 0.9407, 0.7674], ["O", 0.5176, 0.1696, 0.9051], ["Mg", 0.8366, 0.0041, 0.9429], ["O", 0.8314, 0.9038, 0.8634], ["Mg", 0.0141, 0.3398, 0.9366], ["Mg", 0.1708, 0.8479, 0.8902], ["Nd", 0.5158, 0.684, 0.8352], ["O", 0.2269, 0.2826, 0.7707], ["O", 0.3921, 0.4124, 0.8549], ["Mg", 0.3956, 0.3402, 0.7454], ["Mg", 0.5014, 0.8384, 0.9439], ["O", 0.3039, 0.2416, 0.7106], ["Mg", 0.6765, 0.8595, 0.8927], ["O", 0.6992, 0.4867, 0.9079], ["O", 0.1359, 0.3697, 0.69], ["O", 0.2977, 0.9781, 0.6927], ["O", 0.3191, 0.1571, 0.9596], ["Mg", 0.5858, 0.8466, 0.7129], ["O", 0.8203, 0.6544, 0.9598], ["Mg", 0.7049, 0.4565, 0.7297], ["Mg", 0.0017, 0.0134, 0.8888], ["Mg", 0.9866, 0.8246, 0.9414], ["O", 0.9366, 0.5394, 0.8091], ["O", 0.3255, 0.6585, 0.6372], ["O", 0.6615, 0.8431, 0.6385], ["Mg", 0.6703, 0.6936, 0.9421], ["O", 0.6727, 0.3072, 0.6405], ["Nd", 0.1672, 0.3743, 0.8617], ["Mg", 0.0237, 0.32, 0.6546], ["O", 0.2049, 0.4911, 0.9077], ["Mg", 0.4172, 0.1493, 0.7137], ["O", 0.9761, 0.927, 0.7304], ["O", 0.6027, 0.4558, 0.7901], ["Mg", 0.5963, 0.6146, 0.7693], ["O", 0.1505, 0.525, 0.7488], ["O", 0.9978, 0.1634, 0.9108], ["O", 0.3238, 0.8307, 0.9133], ["Mg", 0.8022, 0.9845, 0.6678], ["O", 0.4112, 0.163, 0.7582], ["O", 0.6716, 0.3402, 0.8484], ["Mg", 0.6863, 0.1673, 0.9412], ["O", 0.0119, 0.6911, 0.9124], ["O", 0.3971, 0.7342, 0.6957], ["O", 0.8408, 0.3231, 0.9117], ["Mg", 0.8391, 0.168, 0.8913], ["Mg", 0.3464, 0.6798, 0.8919], ["O", 0.3291, 0.6782, 0.9611], ["O", 0.1068, 0.6393, 0.6928], ["Mg", 0.2461, 0.4751, 0.7786], ["Mg", 0.5585, 0.2678, 0.7874], ["O", 0.839, 0.6747, 0.6421], ["Mg", 0.5022, 0.8201, 0.774], ["O", 0.6924, 0.0416, 0.6941], ["O", 0.5006, 0.0106, 0.9598], ["O", 0.6683, 0.8487, 0.9625], ["Mg", 0.3217, 0.9914, 0.9422], ["O", 0.8945, 0.1374, 0.7558], ["Nd", 0.0619, 0.1678, 0.7195], ["O", 0.7182, 0.7977, 0.6905], ["O", 0.8529, 0.6301, 0.7093], ["O", 0.18, 0.3346, 0.9584], ["Mg", 0.48, 0.8081, 0.6564], ["Mg", 0.1443, 0.1483, 0.9416], ["Mg", 0.7943, 0.596, 0.8026], ["Mg", 0.676, 0.689, 0.6559], ["O", 0.1587, 0.8363, 0.9613], ["O", 0.2742, 0.6191, 0.8517], ["O", 0.8301, 0.1859, 0.8496], ["Mg", 0.0143, 0.6075, 0.7298], ["Mg", 0.3031, 0.8294, 0.7143], ["O", 0.4961, 0.9877, 0.6408], ["Mg", 0.9845, 0.4499, 0.7765], ["O", 0.4707, 0.9342, 0.7426]]}, "structure_after_r2scan": {"lattice_angstrom": [[9.567, 5.524, 0.0], [-9.567, 5.524, 0.0], [0.0, 0.0, 46.778]], "sites_fractional": [["Ga", 0.9982, 0.4945, 0.5994], ["Ga", 0.1652, 0.8301, 0.6005], ["Ga", 0.0022, 0.0017, 0.5932], ["Ga", 0.1682, 0.3329, 0.5965], ["Ga", 0.3323, 0.6626, 0.5988], ["Ga", 0.3348, 0.1673, 0.6002], ["Ga", 0.5022, 0.5008, 0.6015], ["Ga", 0.6646, 0.8335, 0.5995], ["Ga", 0.5006, 0.9969, 0.6009], ["Ga", 0.6646, 0.3276, 0.6023], ["Ga", 0.833, 0.6657, 0.6019], ["Ga", 0.8328, 0.1658, 0.6026], ["N", 0.1632, 0.6636, 0.5859], ["N", 0.3333, 0.9977, 0.587], ["N", 0.1694, 0.1644, 0.5843], ["N", 0.3375, 0.4995, 0.5851], ["N", 0.4993, 0.8327, 0.5856], ["N", 0.5022, 0.3338, 0.587], ["N", 0.6691, 0.6678, 0.5869], ["N", 0.8341, 0.0012, 0.5866], ["N", 0.6669, 0.1632, 0.587], ["N", 0.8315, 0.4987, 0.5875], ["N", 0.9988, 0.8315, 0.5868], ["N", 0.9963, 0.3287, 0.5856], ["Ga", 0.1662, 0.666, 0.5444], ["Ga", 0.3339, 0.9998, 0.545], ["Ga", 0.1688, 0.1675, 0.543], ["Ga", 0.3352, 0.5009, 0.544], ["Ga", 0.4996, 0.8338, 0.5443], ["Ga", 0.501, 0.3341, 0.5451], ["Ga", 0.6667, 0.6663, 0.545], ["Ga", 0.8318, 0.0008, 0.544], ["Ga", 0.6666, 0.1664, 0.5452], ["Ga", 0.8325, 0.4994, 0.5453], ["Ga", 0.9996, 0.831, 0.544], ["Ga", 0.9985, 0.3325, 0.5442], ["N", 0.0, 0.5, 0.5306], ["N", 0.1667, 0.8333, 0.5306], ["N", 0.0, 0.0, 0.5306], ["N", 0.1667, 0.3333, 0.5306], ["N", 0.3333, 0.6667, 0.5306], ["N", 0.3333, 0.1667, 0.5306], ["N", 0.5, 0.5, 0.5306], ["N", 0.6667, 0.8333, 0.5306], ["N", 0.5, 0.0, 0.5306], ["N", 0.6667, 0.3333, 0.5306], ["N", 0.8333, 0.6667, 0.5306], ["N", 0.8333, 0.1667, 0.5306], ["Ga", 0.0, 0.5, 0.4888], ["Ga", 0.1667, 0.8333, 0.4888], ["Ga", 0.0, 0.0, 0.4888], ["Ga", 0.1667, 0.3333, 0.4888], ["Ga", 0.3333, 0.6667, 0.4888], ["Ga", 0.3333, 0.1667, 0.4888], ["Ga", 0.5, 0.5, 0.4888], ["Ga", 0.6667, 0.8333, 0.4888], ["Ga", 0.5, 0.0, 0.4888], ["Ga", 0.6667, 0.3333, 0.4888], ["Ga", 0.8333, 0.6667, 0.4888], ["Ga", 0.8333, 0.1667, 0.4888], ["N", 0.1667, 0.6667, 0.4751], ["N", 0.3333, 1.0, 0.4751], ["N", 0.1667, 0.1667, 0.4751], ["N", 0.3333, 0.5, 0.4751], ["N", 0.5, 0.8333, 0.4751], ["N", 0.5, 0.3333, 0.4751], ["N", 0.6667, 0.6667, 0.4751], ["N", 0.8333, 1.0, 0.4751], ["N", 0.6667, 0.1667, 0.4751], ["N", 0.8333, 0.5, 0.4751], ["N", 0.0, 0.8333, 0.4751], ["N", 1.0, 0.3333, 0.4751], ["Ga", 0.1667, 0.6667, 0.4332], ["Ga", 0.3333, 1.0, 0.4332], ["Ga", 0.1667, 0.1667, 0.4332], ["Ga", 0.3333, 0.5, 0.4332], ["Ga", 0.5, 0.8333, 0.4332], ["Ga", 0.5, 0.3333, 0.4332], ["Ga", 0.6667, 0.6667, 0.4332], ["Ga", 0.8333, 1.0, 0.4332], ["Ga", 0.6667, 0.1667, 0.4332], ["Ga", 0.8333, 0.5, 0.4332], ["Ga", 0.0, 0.8333, 0.4332], ["Ga", 1.0, 0.3333, 0.4332], ["N", 0.0, 0.5, 0.4196], ["N", 0.1667, 0.8333, 0.4196], ["N", 0.0, 0.0, 0.4196], ["N", 0.1667, 0.3333, 0.4196], ["N", 0.3333, 0.6667, 0.4196], ["N", 0.3333, 0.1667, 0.4196], ["N", 0.5, 0.5, 0.4196], ["N", 0.6667, 0.8333, 0.4196], ["N", 0.5, 0.0, 0.4196], ["N", 0.6667, 0.3333, 0.4196], ["N", 0.8333, 0.6667, 0.4196], ["N", 0.8333, 0.1667, 0.4196], ["Ga", 0.0, 0.5, 0.3777], ["Ga", 0.1667, 0.8333, 0.3777], ["Ga", 0.0, 0.0, 0.3777], ["Ga", 0.1667, 0.3333, 0.3777], ["Ga", 0.3333, 0.6667, 0.3777], ["Ga", 0.3333, 0.1667, 0.3777], ["Ga", 0.5, 0.5, 0.3777], ["Ga", 0.6667, 0.8333, 0.3777], ["Ga", 0.5, 0.0, 0.3777], ["Ga", 0.6667, 0.3333, 0.3777], ["Ga", 0.8333, 0.6667, 0.3777], ["Ga", 0.8333, 0.1667, 0.3777], ["N", 0.1667, 0.6667, 0.364], ["N", 0.3333, 1.0, 0.364], ["N", 0.1667, 0.1667, 0.364], ["N", 0.3333, 0.5, 0.364], ["N", 0.5, 0.8333, 0.364], ["N", 0.5, 0.3333, 0.364], ["N", 0.6667, 0.6667, 0.364], ["N", 0.8333, 1.0, 0.364], ["N", 0.6667, 0.1667, 0.364], ["N", 0.8333, 0.5, 0.364], ["N", 0.0, 0.8333, 0.364], ["N", 1.0, 0.3333, 0.364], ["H", 0.3333, 1.0, 0.3422], ["H", 0.1667, 0.1667, 0.3422], ["H", 0.3333, 0.5, 0.3422], ["H", 0.5, 0.8333, 0.3422], ["H", 0.6667, 0.6667, 0.3422], ["H", 0.6667, 0.1667, 0.3422], ["H", 0.8333, 0.5, 0.3422], ["H", 0.0, 0.8333, 0.3422], ["H", 1.0, 0.3333, 0.3422], ["Ga", 0.0023, 0.5014, 0.9981], ["Ga", 0.1645, 0.8349, 0.0004], ["Ga", 0.9981, 0.9989, 0.0008], ["Ga", 0.1677, 0.3348, 0.9982], ["Ga", 0.3313, 0.6698, 0.0001], ["Ga", 0.3297, 0.1658, 0.9998], ["Ga", 0.4994, 0.5067, 0.0], ["Ga", 0.6671, 0.8378, 0.0013], ["Ga", 0.4999, 0.0032, 0.9996], ["Ga", 0.6728, 0.3349, 0.0009], ["Ga", 0.8313, 0.6651, 0.9995], ["Ga", 0.8376, 0.1694, 0.0001], ["N", 0.1649, 0.6681, 0.0137], ["N", 0.3332, 0.0023, 0.0137], ["N", 0.1661, 0.1685, 0.0134], ["N", 0.3319, 0.5019, 0.0133], ["N", 0.4983, 0.836, 0.0139], ["N", 0.5011, 0.3361, 0.0119], ["N", 0.6666, 0.6688, 0.0139], ["N", 0.8345, 0.0026, 0.0146], ["N", 0.6683, 0.1669, 0.0138], ["N", 0.8369, 0.5017, 0.0136], ["N", 0.9972, 0.8322, 0.014], ["N", 0.0038, 0.3371, 0.0132], ["Ga", 0.166, 0.6664, 0.0552], ["Ga", 0.3334, 0.0002, 0.0553], ["Ga", 0.1665, 0.1673, 0.0552], ["Ga", 0.3326, 0.5, 0.0551], ["Ga", 0.4995, 0.8337, 0.0554], ["Ga", 0.5001, 0.3337, 0.0548], ["Ga", 0.667, 0.667, 0.0554], ["Ga", 0.8337, 0.0006, 0.0557], ["Ga", 0.6669, 0.1662, 0.0554], ["Ga", 0.8348, 0.5008, 0.0552], ["Ga", 0.9994, 0.833, 0.0554], ["Ga", 0.001, 0.3343, 0.0549], ["N", 0.0, 0.5, 0.0692], ["N", 0.1667, 0.8333, 0.0692], ["N", 0.0, 0.0, 0.0692], ["N", 0.1667, 0.3333, 0.0692], ["N", 0.3333, 0.6667, 0.0692], ["N", 0.3333, 0.1667, 0.0692], ["N", 0.5, 0.5, 0.0692], ["N", 0.6667, 0.8333, 0.0692], ["N", 0.5, 0.0, 0.0692], ["N", 0.6667, 0.3333, 0.0692], ["N", 0.8333, 0.6667, 0.0692], ["N", 0.8333, 0.1667, 0.0692], ["Ga", 0.0, 0.5, 0.111], ["Ga", 0.1667, 0.8333, 0.111], ["Ga", 0.0, 0.0, 0.111], ["Ga", 0.1667, 0.3333, 0.111], ["Ga", 0.3333, 0.6667, 0.111], ["Ga", 0.3333, 0.1667, 0.111], ["Ga", 0.5, 0.5, 0.111], ["Ga", 0.6667, 0.8333, 0.111], ["Ga", 0.5, 0.0, 0.111], ["Ga", 0.6667, 0.3333, 0.111], ["Ga", 0.8333, 0.6667, 0.111], ["Ga", 0.8333, 0.1667, 0.111], ["N", 0.1667, 0.6667, 0.1247], ["N", 0.3333, 1.0, 0.1247], ["N", 0.1667, 0.1667, 0.1247], ["N", 0.3333, 0.5, 0.1247], ["N", 0.5, 0.8333, 0.1247], ["N", 0.5, 0.3333, 0.1247], ["N", 0.6667, 0.6667, 0.1247], ["N", 0.8333, 1.0, 0.1247], ["N", 0.6667, 0.1667, 0.1247], ["N", 0.8333, 0.5, 0.1247], ["N", 0.0, 0.8333, 0.1247], ["N", 1.0, 0.3333, 0.1247], ["Ga", 0.1667, 0.6667, 0.1666], ["Ga", 0.3333, 1.0, 0.1666], ["Ga", 0.1667, 0.1667, 0.1666], ["Ga", 0.3333, 0.5, 0.1666], ["Ga", 0.5, 0.8333, 0.1666], ["Ga", 0.5, 0.3333, 0.1666], ["Ga", 0.6667, 0.6667, 0.1666], ["Ga", 0.8333, 1.0, 0.1666], ["Ga", 0.6667, 0.1667, 0.1666], ["Ga", 0.8333, 0.5, 0.1666], ["Ga", 0.0, 0.8333, 0.1666], ["Ga", 1.0, 0.3333, 0.1666], ["N", 0.0, 0.5, 0.1802], ["N", 0.1667, 0.8333, 0.1802], ["N", 0.0, 0.0, 0.1802], ["N", 0.1667, 0.3333, 0.1802], ["N", 0.3333, 0.6667, 0.1802], ["N", 0.3333, 0.1667, 0.1802], ["N", 0.5, 0.5, 0.1802], ["N", 0.6667, 0.8333, 0.1802], ["N", 0.5, 0.0, 0.1802], ["N", 0.6667, 0.3333, 0.1802], ["N", 0.8333, 0.6667, 0.1802], ["N", 0.8333, 0.1667, 0.1802], ["Ga", 0.0, 0.5, 0.2221], ["Ga", 0.1667, 0.8333, 0.2221], ["Ga", 0.0, 0.0, 0.2221], ["Ga", 0.1667, 0.3333, 0.2221], ["Ga", 0.3333, 0.6667, 0.2221], ["Ga", 0.3333, 0.1667, 0.2221], ["Ga", 0.5, 0.5, 0.2221], ["Ga", 0.6667, 0.8333, 0.2221], ["Ga", 0.5, 0.0, 0.2221], ["Ga", 0.6667, 0.3333, 0.2221], ["Ga", 0.8333, 0.6667, 0.2221], ["Ga", 0.8333, 0.1667, 0.2221], ["N", 0.1667, 0.6667, 0.2358], ["N", 0.3333, 1.0, 0.2358], ["N", 0.1667, 0.1667, 0.2358], ["N", 0.3333, 0.5, 0.2358], ["N", 0.5, 0.8333, 0.2358], ["N", 0.5, 0.3333, 0.2358], ["N", 0.6667, 0.6667, 0.2358], ["N", 0.8333, 1.0, 0.2358], ["N", 0.6667, 0.1667, 0.2358], ["N", 0.8333, 0.5, 0.2358], ["N", 0.0, 0.8333, 0.2358], ["N", 1.0, 0.3333, 0.2358], ["H", 0.3333, 1.0, 0.2576], ["H", 0.1667, 0.1667, 0.2576], ["H", 0.3333, 0.5, 0.2576], ["H", 0.5, 0.8333, 0.2576], ["H", 0.6667, 0.6667, 0.2576], ["H", 0.6667, 0.1667, 0.2576], ["H", 0.8333, 0.5, 0.2576], ["H", 0.0, 0.8333, 0.2576], ["H", 1.0, 0.3333, 0.2576], ["O", 0.9985, 0.0381, 0.6758], ["O", 0.1542, 0.9403, 0.7954], ["O", 0.3403, 0.9569, 0.86], ["O", 0.6413, 0.8016, 0.7495], ["Nd", 0.8334, 0.4929, 0.6675], ["O", 0.9458, 0.0232, 0.8042], ["Mg", 0.2102, 0.5447, 0.7083], ["O", 0.4144, 0.1937, 0.8187], ["O", 0.669, 0.0141, 0.913], ["O", 0.5099, 0.6972, 0.9132], ["O", 0.4307, 0.6145, 0.7879], ["Mg", 0.6895, 0.3289, 0.8885], ["O", 0.3276, 0.1617, 0.6391], ["Nd", 0.3433, 0.1652, 0.8661], ["Nd", 0.0348, 0.8588, 0.6876], ["O", 0.6248, 0.2703, 0.7047], ["O", 0.8192, 0.7332, 0.7737], ["Nd", 0.8302, 0.6885, 0.8785], ["Nd", 0.324, 0.3368, 0.665], ["Mg", 0.0393, 0.9561, 0.8295], ["O", 0.0035, 0.4837, 0.6394], ["Mg", 0.6573, 0.1463, 0.6632], ["O", 0.0451, 0.8083, 0.8541], ["O", 0.8343, 0.1615, 0.6426], ["O", 0.515, 0.5115, 0.6409], ["O", 0.6473, 0.8999, 0.8064], ["O", 0.4968, 0.5206, 0.9597], ["O", 0.5615, 0.5039, 0.7342], ["O", 0.0116, 0.5043, 0.9582], ["Mg", 0.4846, 0.9791, 0.8918], ["Mg", 0.5504, 0.4158, 0.8325], ["O", 0.1276, 0.1305, 0.8547], ["Mg", 0.021, 0.8465, 0.7633], ["O", 0.8248, 0.8345, 0.9159], ["Mg", 0.2676, 0.1456, 0.7903], ["Mg", 0.8101, 0.3291, 0.8264], ["O", 0.6873, 0.3337, 0.9611], ["Mg", 0.3312, 0.5227, 0.9402], ["Nd", 0.5185, 0.3447, 0.9391], ["O", 0.0739, 0.3779, 0.8054], ["Mg", 0.1629, 0.683, 0.9406], ["Mg", 0.3281, 0.9985, 0.6526], ["O", 0.537, 0.8672, 0.8639], ["O", 0.1607, 0.8258, 0.6401], ["Mg", 0.8109, 0.0099, 0.833], ["O", 0.9933, 0.9931, 0.9614], ["Mg", 0.7989, 0.9197, 0.7753], ["O", 0.8476, 0.1722, 0.961], ["Mg", 0.7666, 0.7425, 0.7264], ["O", 0.6878, 0.2044, 0.7927], ["Mg", 0.167, 0.6587, 0.6537], ["O", 0.1618, 0.3119, 0.6341], ["Mg", 0.0234, 0.2019, 0.7866], ["O", 0.8474, 0.4188, 0.7461], ["Nd", 0.7061, 0.1595, 0.7402], ["O", 0.1697, 0.0171, 0.9088], ["Mg", 0.8569, 0.5106, 0.936], ["Nd", 0.1691, 0.7347, 0.8256], ["O", 0.3711, 0.8581, 0.7992], ["O", 0.1495, 0.7965, 0.7438], ["Nd", 0.5401, 0.0297, 0.8275], ["O", 0.688, 0.6211, 0.838], ["Mg", 0.3148, 0.9386, 0.7676], ["O", 0.5054, 0.1699, 0.905], ["Mg", 0.8354, 0.0029, 0.9424], ["O", 0.8341, 0.9064, 0.8634], ["Mg", 0.0118, 0.3379, 0.9362], ["Mg", 0.1682, 0.8487, 0.8899], ["Nd", 0.5085, 0.6811, 0.8342], ["O", 0.2191, 0.2768, 0.7693], ["O", 0.3881, 0.4146, 0.8529], ["Mg", 0.3895, 0.3353, 0.7445], ["Mg", 0.4996, 0.8389, 0.9431], ["O", 0.3012, 0.2365, 0.7096], ["Mg", 0.6721, 0.8581, 0.8921], ["O", 0.6957, 0.4905, 0.9078], ["O", 0.1325, 0.3624, 0.6904], ["O", 0.2894, 0.9715, 0.693], ["O", 0.3191, 0.1597, 0.9595], ["Mg", 0.5824, 0.8447, 0.7134], ["O", 0.8197, 0.6551, 0.9602], ["Mg", 0.7022, 0.4504, 0.7287], ["Mg", 0.005, 0.0206, 0.8882], ["Mg", 0.9841, 0.824, 0.9416], ["O", 0.9354, 0.5388, 0.81], ["O", 0.3268, 0.665, 0.6371], ["O", 0.6601, 0.8409, 0.6386], ["Mg", 0.6667, 0.6903, 0.9416], ["O", 0.6751, 0.3125, 0.6411], ["Nd", 0.1697, 0.3767, 0.8593], ["Mg", 0.0202, 0.3177, 0.6551], ["O", 0.2048, 0.4853, 0.9057], ["Mg", 0.4148, 0.1441, 0.7136], ["O", 0.9742, 0.9221, 0.7304], ["O", 0.6035, 0.4555, 0.7912], ["Mg", 0.5929, 0.6089, 0.7695], ["O", 0.1446, 0.5242, 0.7492], ["O", 0.9898, 0.1605, 0.9112], ["O", 0.3211, 0.8297, 0.9129], ["Mg", 0.7995, 0.9811, 0.6684], ["O", 0.4062, 0.1608, 0.758], ["O", 0.6577, 0.3295, 0.8487], ["Mg", 0.6855, 0.1664, 0.9416], ["O", 0.0094, 0.6929, 0.9126], ["O", 0.3909, 0.731, 0.6961], ["O", 0.833, 0.3206, 0.9117], ["Mg", 0.8325, 0.1664, 0.891], ["Mg", 0.344, 0.679, 0.8906], ["O", 0.3271, 0.6769, 0.9606], ["O", 0.0946, 0.6274, 0.6923], ["Mg", 0.2408, 0.4712, 0.7786], ["Mg", 0.5541, 0.2658, 0.7874], ["O", 0.834, 0.6701, 0.6423], ["Mg", 0.4968, 0.8152, 0.7741], ["O", 0.6895, 0.0389, 0.6946], ["O", 0.4987, 0.0108, 0.9597], ["O", 0.666, 0.8471, 0.9623], ["Mg", 0.3214, 0.9954, 0.9413], ["O", 0.8927, 0.1344, 0.7539], ["Nd", 0.0603, 0.1589, 0.7189], ["O", 0.7094, 0.7918, 0.6908], ["O", 0.8505, 0.6269, 0.709], ["O", 0.1776, 0.3353, 0.9581], ["Mg", 0.4811, 0.8103, 0.657], ["Mg", 0.1446, 0.15, 0.9413], ["Mg", 0.7928, 0.5978, 0.8039], ["Mg", 0.6693, 0.6835, 0.6564], ["O", 0.1594, 0.8395, 0.9611], ["O", 0.271, 0.62, 0.8501], ["O", 0.8109, 0.1746, 0.8495], ["Mg", 0.0112, 0.601, 0.7303], ["Mg", 0.3027, 0.8284, 0.715], ["O", 0.495, 0.99, 0.6414], ["Mg", 0.9785, 0.4457, 0.7774], ["O", 0.4704, 0.9358, 0.7426]]}, "definitions": "The barrier for holes is the channel's valence edge less the insulator's, and that for electrons is the insulator's conduction edge less the channel's. By our own rule, the glass's valence edge passes over one filled level for every 20 anions, which in oxides usually puts it 0.2 to 0.7 eV under the highest, and with nitrogen can put it further. Its conduction edge passes over up to as many empty levels that are spread over fewer than ten atoms.", "run_times": ["r²SCAN and HSE06 on the channel's crystal in our DFT code (4 atoms): 11 s on 16 vCPUs (Intel Xeon).", "melt, quench and vibrations of the glass with PET-MAD, 6 runs (126 atoms): 2,586 to 3,061 s each on 4 vCPUs (AMD EPYC).", "r²SCAN relaxation of the glass in our DFT code, 6 runs (126 atoms): 118 to 537 s each on 16 vCPUs (AMD EPYC, Intel Xeon).", "levels of the glass in our DFT code, once with HSE06 and twice with dielectric-dependent PBE0, 6 runs (126 atoms): 333 to 636 s each on 16 vCPUs (AMD EPYC, Intel Xeon).", "melt and quench of the insulator on the channel with PET-MAD, 10 runs (303 atoms): 688 to 2,067 s each on 16 vCPUs (AMD EPYC, Intel Xeon).", "r²SCAN relaxation of the stack in our DFT code, 10 runs (393 atoms): 474 to 1,076 s each on 16 vCPUs (AMD EPYC, Intel Xeon)."]}